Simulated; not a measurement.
{"title": "A matched pair for the selective deposition of Mo: MoO₂Cl₂, with SiMe₃(NMe₂) as the inhibitor, on Mo(110) and on La₂O₃", "precursor": "MoO₂Cl₂ [dichlorodioxomolybdenum]", "inhibitor": "SiMe₃(NMe₂) [(dimethylamino)trimethylsilane]", "co-reactant": "H₂ [hydrogen]", "series": ["Selective deposition: MoO₂Cl₂ [dichlorodioxomolybdenum], after SiMe₃(NMe₂) [(dimethylamino)trimethylsilane], on two surfaces. The first is bare Mo(110), and the second is each member in turn"], "method": "Plane-wave PAW DFT, on periodic slabs. Learned potentials quenched any glass and proposed the poses and paths, and r²SCAN+rVV10 refined the lowest, so it gives the structures, bond lengths and charges. The other functionals' energies are single points on those structures, with hybrids only where the slab has a gap. A lower pose or path may exist, and only a few sorts of first reaction were searched. On a layer those were up to three sorts at what is left of the surface, and one attack on the inhibitor.", "known_errors": "Such calculations failed our test of whether they predict a measured selectivity. A kinetic rule, which we fixed beforehand, turned their energies into a call of growth on one surface, on the other, or with no selectivity. It was right for 22 of 50 published cases (44%), where always saying “no selectivity” is right for 25. Of the 25 selective cases it got 6 and had 3 backwards, and it called 9 of the other 25 selective. Where all the functionals agreed it was right for 19 of 38. On 24 further cases it got 11, as does that same guess. This tests the slabs, the energies and that rule together, and says nothing of any one energy's accuracy. The simpler comparisons of rates that are given here weren't tested themselves, and neither they nor the methods' agreement should be read as a forecast of whether or where a film grows. Each surface is one small, ideal patch, which is taken to stay as it is. A rate is that of the most reactive site that was found, however scarce, so a face with few such sites can seem as reactive as one with many. Steps, grain boundaries, dirt, later reactions, the precursor's decomposition in the gas and the growth of nuclei are left out, so a ratio of first steps' rates isn't a film's selectivity. This method's transition states missed our check against measurements: r²SCAN+rVV10 put 18 of 19, mostly of small molecules on silicon and metals, lower against the gas than experiments do, and was off by 0.38 eV on average (76% of their mean size, or 3.7 decades in a rate at 250 °C), and rev-vdW-DF2 by 0.30 eV (59%). A second check judged r²SCAN+rVV10's mean errors by pass marks that we fixed beforehand. Its measurements are mostly of small molecules, and its desorptions mostly of weakly bound ones, near 200 K. The 55 free-energy barriers to desorption from metals were 22% off, mostly too high, which passes, but is no better than guessing one value for all (rev-vdW-DF2 was 30% off, mostly too low, and misses). Without Au and Ag r²SCAN+rVV10's error is 32%, which would miss. The 31 on bare oxides and graphite were 18% off, which passes (rev-vdW-DF2 was 29% off, and misses). The 20 prefactors of desorption were 1.5 decades off, mostly too high, which only just passes, but is no better than guessing one value for all. The 16 free-energy barriers to a first reaction on metals were 26% off, mostly too low, which misses (rev-vdW-DF2 was 26% off, mostly too low, and misses). The 14 free-energy barriers to a layer's decomposition on metals were 51% off, mostly too high, which misses, and is no better than guessing one value for all (rev-vdW-DF2 was 50% off, and misses). The worst was four times too high, in a perfect layer that left its fragments no free site, and 3 more layers gave no value. The 10 chances that a precursor reacts at a collision were 4.2 decades off, too high in 8, which misses, and is no better than guessing one value for all (rev-vdW-DF2 was 4.0 decades off, too high in 8, and misses). About half of those references are our estimates from the dose that saturates a face, whereas the calculation is for its best site. The 12 chances that H₂ or CH₄ reacts at a collision with a metal were 1.6 decades off, too high in 12, which passes (rev-vdW-DF2 was 1.0 decades off, too high in 10, and passes). The 43 full layers' densities were 27% off, which misses. On metals the outcome was right for 42 of 43 molecules that react on heating, and 18 of 27 that leave whole, which misses. Another 5 of its slowest cases hadn't ended. No rate was checked for a precursor of Mo, Ru or Hf, on a native oxide, or for any precursor on a layer. The La₂O₃ slab isn't in its lowest form. The values here count from the slab as it was prepared, unless they say otherwise. We didn't test whether a state has taken a lower form.", "definitions": "Energies are electronic ones, in eV, with no zero-point term. A binding energy, a top and a reaction energy count from the surface and the molecule apart, and are negative where they lie lower. A reaction's top is its highest saddle, or what stands in for one, and its products may lie higher still. Its barrier is that top above the whole molecule's bound state, as it's given. No barrier was searched between that state and the gas or a path's start, so the desorption barrier is taken as the binding's size. A reaction's values are those of the site where its path was followed, and its product may lie lower at another. A table of the fastest reaction's rates takes each method's own fastest at each temperature. But on a layer each reaction's way in from the gas was followed too, and gives the top where it's the harder step. A layer's loss counts from the intact layer, with any co-reactant apart. It's that of one of the better-held molecules, so a weaker one may go sooner, and the last ones later. A method that has no value for it is given r²SCAN+rVV10's in the fates. Those and the uptakes are a freshly dosed layer's, before any co-reactant. A star marks what is bound to the surface, and ·H a molecule or ligand that has taken up a hydrogen.", "rates": {"about": "Rates are by transition-state theory, from each named method's energies on r²SCAN+rVV10's structures, with a value for each temperature. The spread is the range of the methods' logarithms. rev-vdW-DF2 and optB88-vdW are close kin, so their agreement shows little. Gases are ideal, with their translation, rigid rotation, symmetry number and spin. Calculated vibrations are r²SCAN+rVV10's harmonic ones, of the whole molecule and of the surface's light atoms that it engages. A small imaginary one counts as real, and any under 50 cm⁻¹ is raised to that. Vibrations from the clean face are r²SCAN+rVV10's harmonic ones for the same sort of state without the inhibitor, so they leave out any entropy that crowding takes. Estimated vibrations come from a rule of ours, which turns a gas's rigid motions into soft vibrations and is fitted to calculated ones, so their prefactors are only typical ones. On 919 calculated states, most of them outside that fit, it misses the free energy's thermal part by 12% on average (about 13-fold in a rate at 280 °C), and by far more with bulky ligands, so it's shifted to match a like calculated state where there is one. Every site is taken to cover 0.2 nm², to match the calculated one, to ignore its neighbours and to trap each molecule that strikes it while it's empty. Desorption follows from that by detailed balance. “At once” marks a constant over kT/h, about 10¹³ s⁻¹, where this theory fails and no spread is given. A reaction's rate is how fast an unreacted site is converted for good, if that were its only reaction. A product can fall back until its by-product leaves, or until a further step uses it up, which is assumed to take a second. Only the time that a site spends unreacted is counted, so a rate can exceed that step's. A reaction with no barrier, whose product lies below the bound molecule, is taken straight from the gas, with no wait as that molecule, so its rate is an upper limit. A layer's group that leaves as a molecule counts as lost only once it's in the gas. An H atom that splits off an arriving molecule on a metal is assumed not to return. The rate includes the wait for a molecule, so it can't exceed the collisions, and methods that all reach that limit may still differ on the barrier. Tunnelling, other conformers and a weakly bound molecule's free gliding are left out, so the spread isn't the whole error. These are single steps on an ideal face, and not rates of growth.", "celsius": [250, 400, 550], "pressures_Pa": {"precursor": 10, "inhibitor": 100, "co-reactant": 100}}, "surfaces": {"Mo(110)": {"is": "bare Mo(110)", "work_function_eV": {"r²SCAN+rVV10": 4.74}}, "La₂O₃": {"is": "hydroxylated hexagonal La₂O₃(0001), with 10.0 OH per nm²", "note": "The ending has many forms. This is the lowest that a search found in this cell, and an adsorbate may bring about a lower one.", "slab's_band_edges_from_the_vacuum_eV": {"r²SCAN+rVV10": {"highest_filled": -4.61, "lowest_empty": -0.85}, "HSE06-D3(BJ)": {"highest_filled": -5.22, "lowest_empty": -0.83}}}}, "precursor_on_the_clean_surfaces": {"Mo(110)": {"cell": "1.12 nm², 64 atoms before the gas, 3×3 k-points and 540 eV", "doubts": ["Some of these results are doubtful; see the notes after them."], "whole_molecule": {"held_by": "4 bonds between its Mo and the face's Mo, 4 bonds between its O and the face's Mo and 5 bonds between its Cl and the face's Mo", "shortest_distances_Å": {"its Mo to the face's Mo": 2.39, "its O to the face's Mo": 1.91, "its Cl to the face's Mo": 2.51}, "its_most_stretched_bond": "Mo–Cl, by 27%", "bader_charge_of_the_bound_molecule_e": -2.42, "binding_energy_eV": {"r²SCAN+rVV10": -5.06, "rev-vdW-DF2": -4.54, "optB88-vdW": -4.52, "spread": "0.54 eV (11%)"}, "vibrations": "calculated", "desorption": {"log10_prefactor_per_second_at_400_C": 17.6, "log10_rate_constant_per_second": {"r²SCAN+rVV10": [-30.1, -19.5, -12.7], "rev-vdW-DF2": [-25.1, -15.5, -9.5], "optB88-vdW": [-24.9, -15.4, -9.4], "spread": [5.2, 4.1, 3.3]}}}, "fastest_reaction_by_r²SCAN+rVV10_at_400_C": {"equation": "MoO₂Cl₂ → MoO₂Cl* + Cl*", "doubts": ["Some of these results are doubtful; see the notes after them."], "sort": "scission of its Mo–Cl bond", "bader_charge_of_the_gas's_atoms_at_its_end_e": -2.71, "vibrations": "calculated", "notes_on_the_results": {"doubts": ["No barrier was found on the path to its product, so its rate is an upper limit.", "Its reaction energy is that of a lower form of the product, to which no way was calculated."]}}, "log10_rate_of_the_fastest_reaction_per_site_per_second": {"r²SCAN+rVV10": [4.2, 4.2, 4.1], "rev-vdW-DF2": [4.2, 4.2, 4.1], "optB88-vdW": [4.2, 4.2, 4.1], "spread": [0.0, 0.0, 0.0]}, "other_reactions": [{"equation": "MoO₂Cl₂ → MoOCl* + O* + Cl*, in which further bonds part too", "doubts": ["Some of these results are doubtful; see the notes after them."], "r²SCAN+rVV10": {"top_eV": -5.16}, "notes_on_the_results": {"doubts": ["Another proposed path, which might be lower, came to nothing in DFT.", "One of its bonds parts where no saddle was located, so its saddle is that of another stage.", "Bonds other than its own changed too, and the energies include that."]}}], "notes_on_the_results": {"doubts": ["The bound molecule has a bond far longer than in the gas (Mo–Cl, by 27%), so it's only loosely called whole.", "The single point of the bound molecule has a force of 0.18 eV/Å, where the run that made its structure had 0.02. That run had no spin, and the single point has moments."]}}, "La₂O₃": {"cell": "1.20 nm², 108 atoms before the gas, 1×1 k-points and 540 eV", "doubts": ["Some of these results are doubtful; see the notes after them."], "whole_molecule": {"held_by": "2 bonds between its Mo and the face's O, 1 bond between its O and the face's La, 1 bond between its Cl and the face's La, 3 hydrogen bonds between its Cl and the face's H and 1 hydrogen bond between its O and the face's H", "shortest_distances_Å": {"its Mo to the face's O": 1.86, "its O to the face's La": 2.7, "its Cl to the face's La": 3.11}, "its_most_stretched_bond": "Mo–Cl, by 19%", "bader_charge_of_the_bound_molecule_e": -0.5, "binding_energy_eV": {"r²SCAN+rVV10": -3.17, "rev-vdW-DF2": -2.77, "optB88-vdW": -2.92, "HSE06-D3(BJ)": -3.3, "ωB97M-V": -3.07, "spread": "0.53 eV (17%)"}, "vibrations": "calculated", "desorption": {"log10_prefactor_per_second_at_400_C": 18.7, "log10_rate_constant_per_second": {"r²SCAN+rVV10": [-10.6, -4.1, 0.1], "rev-vdW-DF2": [-6.8, -1.1, 2.5], "optB88-vdW": [-8.2, -2.2, 1.6], "HSE06-D3(BJ)": [-11.9, -5.1, -0.8], "ωB97M-V": [-9.7, -3.3, 0.7], "spread": [5.1, 4.0, 3.3]}}}, "fastest_reaction_by_r²SCAN+rVV10_at_400_C": {"equation": "MoO₂Cl₂ → MoO₂Cl* + Cl*", "doubts": ["Some of these results are doubtful; see the notes after them."], "sort": "scission of its Mo–Cl bond", "lengths_at_its_top_Å": {"Mo–Cl, parting": 3.02, "Mo–O, forming": 1.87, "Cl–La, forming": 2.9}, "bader_charge_of_the_gas's_atoms_at_its_end_e": -0.58, "barrier_eV": {"r²SCAN+rVV10": 0.12, "rev-vdW-DF2": 0.1, "optB88-vdW": 0.09, "HSE06-D3(BJ)": 0.08, "ωB97M-V": 0.11, "spread": "0.04 eV (33%)"}, "top_eV": {"r²SCAN+rVV10": -3.05, "rev-vdW-DF2": -2.66, "optB88-vdW": -2.83, "HSE06-D3(BJ)": -3.23, "ωB97M-V": -2.97, "spread": "0.57 eV (19%)"}, "reaction_energy_eV": {"r²SCAN+rVV10": -3.08, "rev-vdW-DF2": -2.71, "optB88-vdW": -2.87, "HSE06-D3(BJ)": -3.28, "ωB97M-V": -2.99, "spread": "0.57 eV (19%)"}, "vibrations": "calculated and estimated", "log10_prefactor_per_second_at_400_C": 13.6, "notes_on_the_results": {"doubts": ["By r²SCAN+rVV10 at 400 °C its product mostly falls back, so its rate rests on the assumed further step, and would be higher if that is quicker.", "Its product is only a shoulder just past the saddle, and no settled form of it was found.", "Its top has no imaginary vibration among the atoms that were moved, so it's very flat, or needs more of the face to move."]}}, "log10_rate_of_the_fastest_reaction_per_site_per_second": {"r²SCAN+rVV10": [-0.6, -0.4, -0.3], "rev-vdW-DF2": [-0.3, -0.1, -0.1], "optB88-vdW": [-0.1, 0.0, 0.1], "HSE06-D3(BJ)": [0.0, 0.1, 0.2], "ωB97M-V": [-0.5, -0.3, -0.2], "spread": [0.6, 0.5, 0.5]}, "other_reactions": [{"equation": "O–H* + MoO₂Cl₂ → O–MoOCl₂(OH)*", "doubts": ["Some of these results are doubtful; see the notes after them."], "r²SCAN+rVV10": {"top_eV": -2.28, "reaction_energy_eV": -2.38}, "notes_on_the_results": {"doubts": ["At 400 °C its product mostly falls back.", "Its saddle is very loose, or another motion's."]}}], "notes_on_the_results": {"doubts": ["One of the face's protons moved to, or well towards, another atom under the bound molecule. The binding includes that, and no barrier to it was searched for.", "D3's coefficients for Mo switch near these structures, by a step of about 0.12 eV for each such atom, so HSE06-D3(BJ)'s values are less sure."]}}}, "inhibitor_on_the_clean_surfaces": {"Mo(110)": {"cell": "1.12 nm², 64 atoms before the gas, 3×3 k-points and 510 eV", "whole_molecule": {"held_by": "1 bond between its N and the face's Mo", "shortest_distances_Å": {"its N to the face's Mo": 2.45}, "its_most_stretched_bond": "Si–N, by 5%", "bader_charge_of_the_bound_molecule_e": -0.12, "binding_energy_eV": {"r²SCAN+rVV10": -1.33, "rev-vdW-DF2": -1.1, "optB88-vdW": -1.15, "spread": "0.23 eV (17%)"}, "vibrations": "calculated", "desorption": {"log10_prefactor_per_second_at_400_C": 18.3, "log10_rate_constant_per_second": {"r²SCAN+rVV10": [6.1, 8.9, 10.6], "rev-vdW-DF2": [8.4, 10.6, 12.0], "optB88-vdW": [7.9, 10.3, 11.7], "spread": [2.3, 1.7, 1.4]}}}, "fastest_reaction_by_r²SCAN+rVV10_at_400_C": {"equation": "SiMe₃(NMe₂) → C₅H₁₄NSi* + H*, by C–H scission", "doubts": ["Some of these results are doubtful; see the notes after them."], "sort": "scission of one of its C–H bonds", "lengths_at_its_top_Å": {"C–H, parting": 1.43}, "bader_charge_of_the_gas's_atoms_at_its_end_e": -1.11, "barrier_eV": {"r²SCAN+rVV10": 0.41, "rev-vdW-DF2": 0.4, "optB88-vdW": 0.48, "spread": "0.08 eV (20%)"}, "top_eV": {"r²SCAN+rVV10": -0.92, "rev-vdW-DF2": -0.7, "optB88-vdW": -0.67, "spread": "0.25 eV (27%)"}, "vibrations": "calculated", "log10_prefactor_per_second_at_400_C": 12.0, "notes_on_the_results": {"doubts": ["By r²SCAN+rVV10 at 400 °C its H could return within a second, so its rate holds only if that H is carried off.", "Its reaction energy is that of a lower form of the product, to which no way was calculated."]}}, "log10_rate_of_the_fastest_reaction_per_site_per_second": {"r²SCAN+rVV10": [5.3, 5.2, 4.7], "rev-vdW-DF2": [5.3, 4.4, 3.5], "optB88-vdW": [5.2, 4.2, 3.3], "spread": [0.1, 1.0, 1.4]}, "other_reactions": [{"equation": "SiMe₃(NMe₂) → SiC₄H₁₂N* + CH₃*", "doubts": ["Some of these results are doubtful; see the notes after them."], "r²SCAN+rVV10": {"top_eV": -0.85}, "notes_on_the_results": {"doubts": ["At 400 °C its product mostly falls back.", "Its reaction energy is that of a lower form of the product, to which no way was calculated."]}}, {"equation": "SiMe₃(NMe₂) → SiMe₃* + NMe₂*", "doubts": ["Some of these results are doubtful; see the notes after them."], "notes_on_the_results": {"doubts": ["No path was found.", "On its path the molecule comes near its periodic image, so the values include that contact."]}}]}, "La₂O₃": {"cell": "1.20 nm², 108 atoms before the gas, 1×1 k-points and 540 eV", "whole_molecule": {"held_by": "1 hydrogen bond between its N and the face's H", "shortest_distances_Å": {"its N to the face's H": 1.91}, "bader_charge_of_the_bound_molecule_e": 0.01, "binding_energy_eV": {"r²SCAN+rVV10": -0.79, "rev-vdW-DF2": -0.67, "optB88-vdW": -0.88, "HSE06-D3(BJ)": -0.97, "ωB97M-V": -0.79, "spread": "0.30 eV (38%)"}, "vibrations": "calculated", "desorption": {"log10_prefactor_per_second_at_400_C": 17.8, "log10_rate_constant_per_second": {"r²SCAN+rVV10": [11.5, 12.9, "at once"], "rev-vdW-DF2": [12.6, "at once", "at once"], "optB88-vdW": [10.6, 12.2, 13.2], "HSE06-D3(BJ)": [9.7, 11.6, 12.7], "ωB97M-V": [11.5, 12.9, "at once"], "spread": [2.9, null, null]}}}, "fastest_reaction_by_r²SCAN+rVV10_at_400_C": {"equation": "O–H* + SiMe₃(NMe₂) → O–SiMe₃* + HNMe₂", "sort": "exchange of its NMe₂ with the face's O–H", "lengths_at_its_top_Å": {"O–H, parting": 1.03, "H–N, forming": 1.59, "Si–O, forming": 1.78}, "barrier_eV": {"r²SCAN+rVV10": 1.01, "rev-vdW-DF2": 1.07, "optB88-vdW": 1.1, "HSE06-D3(BJ)": 1.02, "ωB97M-V": 1.09, "spread": "0.09 eV (9%)"}, "top_eV": {"r²SCAN+rVV10": 0.22, "rev-vdW-DF2": 0.4, "optB88-vdW": 0.22, "HSE06-D3(BJ)": 0.05, "ωB97M-V": 0.3, "spread": "0.35 eV (159%)"}, "reaction_energy_with_the_by_product_in_the_gas_eV": {"r²SCAN+rVV10": -1.12, "rev-vdW-DF2": -0.99, "optB88-vdW": -1.14, "HSE06-D3(BJ)": -1.31, "ωB97M-V": -1.13, "spread": "0.32 eV (29%)"}, "desorption_barrier_of_the_by_product_eV": {"r²SCAN+rVV10": 0.67, "rev-vdW-DF2": 0.62, "optB88-vdW": 0.73, "HSE06-D3(BJ)": 0.73, "ωB97M-V": 0.65, "spread": "0.11 eV (16%)"}, "vibrations": "calculated", "log10_prefactor_per_second_at_400_C": 10.7}, "log10_rate_of_the_fastest_reaction_per_site_per_second": {"r²SCAN+rVV10": [-4.6, -4.1, -3.7], "rev-vdW-DF2": [-6.3, -5.4, -4.8], "optB88-vdW": [-4.6, -4.1, -3.7], "HSE06-D3(BJ)": [-2.9, -2.8, -2.6], "ωB97M-V": [-5.4, -4.7, -4.2], "spread": [3.4, 2.6, 2.2]}, "other_reactions": [{"equation": "SiMe₃(NMe₂) → SiMe₃* + NMe₂*, with further changes of bonds", "r²SCAN+rVV10": {"top_eV": 0.25, "reaction_energy_eV": -1.72}, "notes_on_the_results": {"doubts": ["Bonds other than its own changed too, and the energies include that."]}}]}}, "inhibitor_layers": {"Mo(110)": {"form": "a layer of SiC₅H₁₄N from SiMe₃(NMe₂), held by C–Mo and N–Mo bonds (SiMe₃(NMe₂) → SiC₅H₁₄N* + ½ H₂)", "molecules_in_the_cell": 3, "molecules_per_nm2": 2.0, "height_Å": 5.5, "bonds_to_the_face": {"C–Mo": {"for_each_molecule": 2.3, "mean_Å": 2.36}, "N–Mo": {"for_each_molecule": 1.0, "mean_Å": 2.44}}, "share_of_the_face_hidden_from_above": 0.82, "widest_opening_from_above_Å": 1.9, "widest_opening_with_one_missing_Å": 7.2, "energy_of_adding_the_first_eV": {"r²SCAN+rVV10": -1.64, "rev-vdW-DF2": -1.46, "optB88-vdW": -1.42, "spread": "0.22 eV (13%)"}, "loss_by_heat": {"equation": "C₅H₁₄NSi* → CH₂* + C₄H₁₂NSi*", "doubts": ["Only the scission of one of each molecule's Si–C bonds was searched. Its other bonds may part far sooner.", "Some of these results are doubtful; see the notes after them."], "top_eV": {"r²SCAN+rVV10": 0.28, "rev-vdW-DF2": 0.26, "optB88-vdW": 0.36, "spread": "0.10 eV (36%)"}, "vibrations": "calculated and estimated", "log10_rate_of_crossing_its_top_per_molecule_per_second": {"r²SCAN+rVV10": [10.1, 10.6, 11.0], "rev-vdW-DF2": [10.3, 10.8, 11.1], "optB88-vdW": [9.4, 10.1, 10.5], "spread": [0.9, 0.7, 0.6]}, "notes_on_the_results": {"doubts": ["By r²SCAN+rVV10 at 400 °C its product mostly falls back, so its rate of crossing is an upper limit on its decomposing by this path.", "In C₅H₁₄NSi* → CH₂* + C₄H₁₂NSi* nothing was followed to the gas. Its products lie where the path ended, which may be far above their lowest places. So the molecule may decompose nearly as fast as it crosses that top."]}}, "loss_by_H₂": {"equation": "C₅H₁₄NSi* + H₂ → SiMe₃(NMe₂) + H*", "doubts": ["Some of these results are doubtful; see the notes after them."], "reaction_energy_with_the_by_product_in_the_gas_eV": {"r²SCAN+rVV10": 0.46, "rev-vdW-DF2": 0.46, "optB88-vdW": 0.58, "spread": "0.12 eV (26%)"}, "vibrations": "calculated", "notes_on_the_results": {"doubts": ["Its path passes through a minimum at -1.47 eV in r²SCAN+rVV10, and its rate includes the wait there, with another state's vibrations standing in for that minimum's.", "This is of H₂'s binding. The bound molecule has a bond far longer than in the gas (H–H, by 25%), so it's only loosely called whole.", "The layer is crowded, in that its weakest molecule gains 0.4 eV less than a lone one in r²SCAN+rVV10. Any one molecule's loss can relieve that, so a fast loss may only thin the layer."]}}}, "La₂O₃": {"form": "a layer of SiC₃H₉ from SiMe₃(NMe₂), held by Si–O bonds, in place of some of the face's H (SiMe₃(NMe₂) + H* → SiC₃H₉* + C₂H₇N)", "molecules_in_the_cell": 3, "molecules_per_nm2": 2.5, "height_Å": 3.6, "bonds_to_the_face": {"Si–O": {"for_each_molecule": 1.0, "mean_Å": 1.62}}, "share_of_the_face_hidden_from_above": 0.82, "widest_opening_from_above_Å": 1.1, "widest_opening_with_one_missing_Å": 6.1, "face's_protons_left_in_the_cell": {"O–H": 9}, "energy_of_adding_the_first_eV": {"r²SCAN+rVV10": -1.13, "rev-vdW-DF2": -1.0, "optB88-vdW": -1.15, "HSE06-D3(BJ)": -1.33, "ωB97M-V": -1.15, "spread": "0.33 eV (29%)"}, "notes_on_the_results": {"doubts": ["By r²SCAN+rVV10 this form wouldn't be taken up in 100 s at 100 Pa and then stay for a second, between 100 and 300 °C, so the layer may not form."]}}}, "precursor_on_a_full_layer": {"La₂O₃": "It wasn't calculated, since this layer isn't shown to stay at any of these temperatures, by any of the methods."}, "precursor_on_a_layer_with_one_molecule_missing": {"Mo(110)": {"note": "These take the layer as given, though r²SCAN+rVV10 doesn't show it to stay at 250 or 400 or 550 °C.", "cell": "1.54 nm², with 130 atoms in the slab and its layer, 2×2 k-points and a cutoff of 540 eV", "not_searched": ["No further reaction was searched, since in the learned potential the precursor reacts freely with the face itself."], "whole_molecule": {"held_by": "bonding of its Mo to the face's Mo, bonding of its O to the face's Mo and bonding of its Cl to the face's Mo", "shortest_distances_Å": {"its Mo to the face's Mo": 2.47}, "height_of_its_Mo_above_the_undisturbed_layer's_highest_heavy_atom_Å": -2.9, "bader_charge_of_the_bound_molecule_e": -2.63, "binding_energy_eV": {"r²SCAN+rVV10": -5.57, "rev-vdW-DF2": -5.04, "optB88-vdW": -5.07, "spread": "0.53 eV (10%)"}, "vibrations": "estimated", "desorption": {"log10_prefactor_per_second_at_400_C": 18.2, "log10_rate_constant_per_second": {"r²SCAN+rVV10": [-34.4, -22.7, -15.3], "rev-vdW-DF2": [-29.3, -18.7, -12.0], "optB88-vdW": [-29.6, -18.9, -12.2], "spread": [5.1, 4.0, 3.3]}}}, "fastest_reaction_by_r²SCAN+rVV10_at_400_C": {"equation": "MoO₂Cl₂ → MoO₂Cl* + Cl*", "doubts": ["Some of these results are doubtful; see the notes after them."], "sort": "scission of its Mo–Cl bond", "vibrations": "from the clean face and estimated", "notes_on_the_results": {"doubts": ["No barrier was found on the path to its product. By r²SCAN+rVV10 at 400 °C its product mostly falls back, so its rate rests on the assumed further step, and would be higher if that is quicker, as when its parts move apart on the metal or one of them desorbs.", "That nothing hinders its way from the gas is the learned potential's finding alone."]}}, "log10_rate_of_the_fastest_reaction_per_site_per_second": {"r²SCAN+rVV10": [-1.2, -1.0, -0.8], "rev-vdW-DF2": [-1.2, -0.9, -0.8], "optB88-vdW": [-1.1, -0.8, -0.7], "spread": [0.1, 0.2, 0.1]}}, "La₂O₃": "It wasn't calculated, since this layer isn't shown to stay at any of these temperatures, by any of the methods."}, "comparison": {"about": "These are calculated steps on ideal slabs, and no forecast of whether or where a film grows, even where the methods agree. A rule that we built on such steps called 22 of 50 published cases of selective deposition rightly (44%), where always saying “no selectivity” gets 25. What follows comes from the same states as the rates above. The precursor's uptake is how often an empty site gains it for at least a second. Where the bound molecule stays that long, every collision is assumed to count, less any that a calculated saddle before that state turns back. Otherwise it's the collisions times the chance of its likeliest reaction that leaves its central atom there. It has a range where a product can fall back or carry that atom off, or where the whole molecule, if it ignored its neighbours, would fill most sites but leaves within a second, as the further step that uses that state up takes a second or no time. Where r²SCAN+rVV10 has a by-product leave within that second, its calculated exit is the further step, and gives no range. By our own criterion the inhibitor stays where a lone molecule takes the layer's form within 100 s at 100 Pa, and then can't return to the gas within a second. A form that loses an H to a metal, or an acidic one to a bare metallic nitride's N or a metal's adsorbed O (whose hop to the metal is assumed), stays instead unless it's over 0.2 eV uphill in free energy, with that H adsorbed or gone as H₂ at 0.1 Pa, and always where we lack the H's energy. The layer is then taken to be complete, unless heat removes one of its molecules, or takes one over the top of a scission on a metal (other than a β hydrogen's), within a second, which may only thin it, and the precursor then has no rate. Nor has it where a form that wouldn't last crosses such a top, or loses one of two fragments other than H, sooner than it returns to the gas. Otherwise, where no form stays the surface is taken to be clean, though a few molecules may still break there, and where only another form does, whose layer wasn't calculated, the precursor has no rate. A layer is full by our own cut-off on what a further molecule gains, and a missing molecule's site is as it was before the inhibitor came. Further bonds, cross-links and reactions of a molecule's leftover ligands are left out, and only a few sorts of loss were searched. A form that has given off a by-product is assumed not to return, though on a hydroxylated oxide it might, by taking a neighbouring OH's proton.", "the_inhibitor's_fate": {"Mo(110)": {"note": "These leave out a possible way of decomposing, which wasn't searched.", "r²SCAN+rVV10": ["thins or decomposes", "thins or decomposes", "thins or decomposes"], "rev-vdW-DF2": ["thins or decomposes", "thins or decomposes", "thins or decomposes"], "optB88-vdW": ["thins or decomposes", "thins or decomposes", "thins or decomposes"]}, "La₂O₃": {"r²SCAN+rVV10": ["reacts too slowly to stay", "reacts too slowly to stay", "reacts too slowly to stay"], "rev-vdW-DF2": ["reacts too slowly to stay", "reacts too slowly to stay", "reacts too slowly to stay"], "optB88-vdW": ["reacts too slowly to stay", "reacts too slowly to stay", "reacts too slowly to stay"], "HSE06-D3(BJ)": ["reacts too slowly to stay", "reacts too slowly to stay", "reacts too slowly to stay"], "ωB97M-V": ["reacts too slowly to stay", "reacts too slowly to stay", "reacts too slowly to stay"]}}, "log10_of_the_precursor's_uptake_on_Mo(110)_over_that_on_La₂O₃": {"without the inhibitor": {"r²SCAN+rVV10": [0.0, 0.0, 0.5], "rev-vdW-DF2": [0.0, 0.0, "0.0 to 2.6"], "optB88-vdW": [0.0, 0.0, "0.0 to 1.6"], "spread": [0.0, 0.0, 2.1]}}, "at_400_C": {"without the inhibitor": "By r²SCAN+rVV10, on Mo(110) the precursor binds by 5.1 eV and stays, and is assumed to be taken up at every collision, which is an upper limit, as any barrier on its way in is left out. On Mo(110) its bound state already has a bond far longer than in the gas, and so is partly reacted. On La₂O₃ the precursor binds by 3.2 eV and stays, and is assumed to be taken up at every collision, which is an upper limit, as any barrier on its way in is left out. Its calculated uptake is within tenfold on the two by all 3 methods. It's over 1 s⁻¹ on both by all 3 methods."}}}